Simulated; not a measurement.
{"material": "amorphous Sb₄₀Se₃₃Te₂₇", "family": "selector and phase-change alloys", "design": {"base": "Te", "second": "Sb", "second_percent": 40, "third": "Se", "third_percent": 33, "fourth": null, "fourth_percent": 0}, "nominal_atomic_percent": {"Sb": 40.0, "Se": 33.0, "Te": 27.0}, "method": "One cell of this glass, which learned potentials quenched from the melt and DFT then relaxed. One cell's values scatter about the glass's. The melts were cooled under a load, which was chosen to bring six trial glasses near their measured densities. So fast a quench leaves more disorder than a real glass has, and the composition may really crystallise or unmix. VASP then calculated the cells in r²SCAN+rVV10 at one k-point, without spin. A cell counts as relaxed if no force is over 0.15 eV/Å. A learned potential proposes how the ions follow a strain or a field, and directions in which it slides are pinned. That can leave one cell's modulus a fifth too high. The moduli are Voigt's averages, an upper bound. Neighbours are counted within 0.4 Å of the sum of their covalent radii but not across four-membered rings, and their means are over the atoms. The mean bond length averages each kind of bond's median. The formation energy is from the elements' crystals and molecules, whose runs had their own cutoff and k-meshes, with no correction. The electrons' responses are plain r²SCAN's. The spectrum is of independent electrons on a finer mesh, with the empty bands raised by HSE06's shift. Tauc's line is fitted where α is 100,000 to 400,000 per cm. The index is at 1550 nm, from that spectrum alone. The index leaves out the defects' absorption, below the Tauc gap or under 0.25 eV in r²SCAN. A nearly gapless cell's index can be a fifth from the others'.", "check_against_measurements": {"summary": "Against measurements on chalcogenide films and glasses, this method's mean error, and its root-mean-square error in a change, were: density 3% low and 4% (32 cases, and 1 with no value); Young's modulus 14% low and 20% (32 cases); index 7% high and 11% (18 cases); dielectric constant κ 4% high and 24% (8 cases, and 2 with no value); Tauc gap 22% low and 29% (27 cases). Over amorphous materials of all sorts, they were 1% high and 2% for 50 bond lengths, and 1% high and 13% for 53 coordination numbers. Between like materials the Tauc gap did no better than predicting no change. There were too few cases to judge dielectric constant κ. No formation energy or thermal conductivity was compared.", "properties": {"density": {"bar": "met", "least_change_taken_as_resolved": "10%"}, "Young's modulus": {"bar": "missed, with an error in a change of 20%, against a bar of 13% and 44% for predicting no change", "least_change_taken_as_resolved": "22%"}, "refractive index": {"bar": "missed, with an error in a change of 11%, against a bar of 3.5% and 22% for predicting no change", "least_change_taken_as_resolved": "13%"}, "mean bond length": {"bar": "missed, with an error in a change of 2.7% among films, against a bar of 2% and 22% for predicting no change", "least_change_taken_as_resolved": "4%"}, "mean coordination number": {"bar": "missed, with an error in a change of 13% (15% among films), against a bar of 10% and 69% for predicting no change", "least_change_taken_as_resolved": "17%"}}, "failed": {"Tauc gap, between like materials": "an error in a change of 29%, against a bar of 9% and 24% for predicting no change"}}, "atoms_in_the_cell": {"Sb": 40, "Se": 33, "Te": 27}, "density_g_per_cm3": 5.508, "youngs_modulus_gpa": 19.559, "mean_coordination": 2.64, "mean_bond_length_angstrom": 2.76, "formation_energy_ev_per_atom": -0.111, "static_dielectric_constant": 34.249, "refractive_index": 3.929, "tauc_gap_ev": 1.046, "bulk_modulus_gpa": 16.412, "shear_modulus_gpa": 7.515, "electronic_dielectric_constant": 13.613, "hse06_gap_between_levels_at_gamma_ev": 1.253, "failures": [], "structure_from_the_learned_potential": {"cubic_cell_side_angstrom": 14.755, "positions_angstrom": {"Sb": [[14.221, 2.939, 2.338], [8.749, 11.899, 5.836], [10.576, 12.153, 9.895], [1.847, 10.267, 8.474], [13.226, 8.655, 10.291], [8.812, 7.942, 1.439], [9.898, 8.456, 7.709], [5.499, 0.397, 5.108], [10.805, 3.714, 4.594], [2.668, 1.616, 2.896], [0.445, 5.674, 11.192], [7.283, 5.573, 9.372], [6.533, 4.07, 2.826], [14.544, 2.985, 7.065], [7.846, 6.59, 5.582], [9.778, 12.579, 2.121], [1.566, 13.841, 5.938], [8.756, 0.728, 9.193], [3.487, 1.502, 13.866], [2.419, 10.048, 1.18], [13.938, 6.524, 3.638], [11.808, 14.35, 14.415], [5.447, 2.298, 10.613], [5.883, 9.586, 14.047], [6.861, 4.985, 13.4], [3.732, 9.67, 5.663], [3.35, 12.18, 12.341], [6.984, 0.661, 1.031], [13.247, 2.027, 11.787], [12.064, 9.044, 14.594], [9.066, 8.743, 11.85], [12.116, 3.914, 8.533], [3.225, 6.496, 0.111], [12.769, 5.106, 14.172], [5.384, 12.06, 8.686], [0.062, 10.319, 4.548], [0.067, 12.618, 13.528], [12.575, 14.17, 4.987], [2.885, 5.588, 8.571], [5.053, 8.189, 3.443]], "Se": [[8.892, 5.503, 3.497], [0.009, 11.754, 6.741], [0.132, 13.975, 3.715], [14.074, 7.437, 14.254], [11.255, 8.449, 2.245], [2.482, 7.484, 2.416], [5.852, 6.573, 0.68], [14.382, 0.09, 14.745], [14.472, 6.745, 8.922], [7.867, 3.475, 10.942], [8.659, 13.571, 10.991], [11.833, 1.562, 9.643], [8.44, 10.185, 0.1], [2.997, 8.814, 13.535], [12.221, 4.617, 2.229], [0.888, 4.569, 3.817], [5.002, 10.491, 1.633], [5.906, 11.83, 12.652], [7.659, 12.818, 3.596], [0.362, 10.452, 10.626], [2.933, 6.806, 10.785], [11.114, 10.513, 11.911], [12.558, 4.686, 11.502], [4.238, 14.331, 2.857], [7.312, 2.1, 4.408], [2.408, 11.252, 3.868], [2.805, 12.696, 8.796], [5.059, 4.008, 8.585], [8.636, 13.761, 14.724], [5.869, 0.577, 13.432], [5.47, 11.648, 6.127], [4.173, 3.294, 1.639], [13.041, 2.18, 4.995]], "Te": [[6.252, 7.092, 11.518], [11.283, 11.316, 4.708], [5.094, 7.702, 7.668], [12.126, 5.964, 5.763], [0.881, 7.888, 5.708], [9.59, 3.511, 7.252], [8.332, 10.375, 9.094], [8.403, 3.118, 0.807], [3.257, 2.118, 5.624], [12.681, 13.67, 11.693], [2.803, 0.118, 11.428], [2.717, 12.916, 0.229], [5.111, 5.74, 5.198], [4.457, 9.537, 9.748], [12.339, 9.824, 7.876], [7.802, 9.097, 4.283], [14.589, 0.281, 7.86], [10.202, 6.809, 9.997], [11.022, 0.319, 2.764], [9.694, 6.468, 13.707], [6.079, 0.499, 8.26], [13.528, 11.233, 0.93], [0.555, 3.873, 14.468], [4.033, 4.021, 12.603], [10.048, 14.136, 7.068], [11.108, 2.197, 13.622], [1.311, 3.323, 9.869]]}}, "structure_relaxed_by_dft": {"cubic_cell_side_angstrom": 14.877, "positions_angstrom": {"Sb": [[14.362, 2.894, 2.512], [8.792, 12.264, 5.89], [10.636, 12.261, 9.858], [1.621, 10.049, 8.65], [13.252, 8.739, 10.485], [8.915, 8.095, 1.396], [10.041, 8.499, 7.733], [5.698, 0.344, 5.097], [10.852, 3.833, 4.661], [2.815, 1.55, 2.915], [0.384, 5.713, 11.342], [7.624, 5.59, 9.448], [6.655, 4.136, 2.861], [14.655, 2.974, 7.12], [7.959, 6.779, 5.575], [9.89, 12.708, 2.146], [1.517, 13.859, 5.997], [8.367, 0.605, 9.078], [3.521, 1.505, 13.975], [2.394, 10.118, 1.179], [14.032, 6.489, 3.636], [11.904, 14.479, 14.556], [5.743, 2.432, 10.933], [5.901, 9.654, 14.172], [7.134, 5.244, 13.546], [3.621, 9.696, 5.62], [3.383, 12.323, 12.394], [7.038, 0.752, 1.103], [13.306, 1.786, 11.819], [12.279, 9.249, 14.656], [9.092, 8.897, 11.891], [12.305, 3.938, 8.722], [3.326, 6.608, 0.117], [13.002, 5.25, 14.363], [5.266, 11.97, 8.469], [14.781, 10.345, 4.573], [0.145, 12.777, 13.752], [12.649, 14.287, 5.169], [3.132, 5.386, 8.509], [5.099, 8.325, 3.403]], "Se": [[9.021, 5.651, 3.497], [14.808, 11.813, 6.753], [0.053, 14.149, 3.83], [14.264, 7.611, 14.319], [11.391, 8.58, 2.132], [2.457, 7.608, 2.377], [5.94, 6.727, 0.709], [14.481, 0.169, 14.833], [14.644, 6.916, 9.108], [8.152, 3.673, 11.207], [8.708, 13.712, 10.922], [11.777, 1.603, 9.729], [8.471, 10.299, 0.048], [3.061, 8.861, 13.635], [12.304, 4.468, 2.29], [0.884, 4.567, 3.978], [5.002, 10.608, 1.666], [5.921, 11.878, 12.716], [7.719, 12.927, 3.565], [0.259, 10.523, 10.819], [3.201, 6.724, 10.751], [11.202, 10.761, 11.903], [12.815, 4.78, 11.696], [4.363, 14.358, 2.95], [7.457, 2.18, 4.407], [2.241, 11.261, 3.822], [2.721, 12.448, 8.932], [5.305, 3.822, 8.682], [8.753, 13.994, 0.062], [5.899, 0.539, 13.632], [5.223, 11.801, 5.883], [4.353, 3.194, 1.627], [13.047, 2.185, 5.143]], "Te": [[6.514, 7.284, 11.543], [11.234, 11.437, 4.809], [5.117, 7.658, 7.619], [12.277, 6.019, 5.813], [0.786, 7.919, 5.69], [9.743, 3.754, 7.456], [8.415, 10.366, 9.108], [8.479, 3.22, 0.805], [3.409, 2.029, 5.629], [12.777, 13.771, 11.771], [2.974, 0.146, 11.465], [2.768, 13.061, 0.206], [5.254, 5.849, 5.242], [4.017, 9.09, 10.075], [12.455, 9.882, 8.024], [7.754, 9.299, 4.279], [14.787, 0.281, 7.982], [10.31, 6.884, 10.097], [11.156, 0.295, 2.851], [9.854, 6.633, 13.792], [5.61, 14.784, 8.49], [13.749, 11.348, 1.04], [0.594, 3.988, 14.804], [4.227, 4.036, 12.727], [9.635, 0.033, 6.608], [11.257, 2.211, 13.726], [1.399, 3.435, 9.994]]}}, "run_times": ["melt and quench on a learned NEP in LAMMPS, and an anneal on PET-MAD-S 1.6, 6 runs (100 atoms): 908 to 1,480 s each on 4 vCPUs (AMD EPYC).", "r²SCAN+rVV10 relaxation in VASP, 6 runs (100 atoms): 555 to 1,571 s each on 16 vCPUs (AMD EPYC, Intel Xeon).", "r²SCAN response to a field in VASP, 4 runs (100 atoms): 1,823 to 2,206 s each on 16 vCPUs (AMD EPYC, Intel Xeon).", "r²SCAN+rVV10 force constants in VASP, 4 runs (100 atoms): 585 to 752 s each on 16 vCPUs (Intel Xeon).", "r²SCAN+rVV10 elastic constants in VASP, 6 runs (100 atoms): 968 to 1,129 s each on 16 vCPUs (AMD EPYC, Intel Xeon).", "HSE06 levels in VASP, 4 runs (100 atoms): 148 to 245 s each on 16 vCPUs (AMD EPYC, Intel Xeon).", "r²SCAN optical spectrum in VASP, 4 runs (100 atoms): 597 to 732 s each on 16 vCPUs (AMD EPYC, Intel Xeon)."]}